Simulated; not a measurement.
{"formula": "Ag4Ni2F9", "space_group": "C2/c", "property": "magnetic ground state among collinear orders", "method": {"name": "r²SCAN+U (U = 2.4 eV on Ni)", "program": "dft", "known_error": "On oxides and halides with a U in our tests, it told rightly whether a magnet has a net moment or is an antiferromagnet in 158 of 184, missed measured ordered moments by 0.3 μB on average, and gave an order to 10 of 11 that really have none. Its competing phases and elements may have used any of our builds. Put on one zero, their energies agreed within 0.13 meV per atom in nine of ten, but about one magnetic run in fifty ended in another state."}, "notes": ["The moments are spins alone, and a site's is that within a sphere whose radius is about 0.4 of its atom's shortest bond.", "A label such as Ag1 counts that element's sites, in the structure's order.", "The polarisation is averaged over about 0.1 eV."], "caution": "Some of these results are doubtful; see the notes after them.", "structure": {"cell": {"a": 9.985, "b": 5.706, "c": 14.872, "beta": 96.17}, "sites": [["Ag", "8f", 0.1632, 0.0182, 0.1862], ["Ag", "8f", 0.1787, 0.0312, 0.4823], ["Ni", "8f", 0.0052, 0.4898, 0.845], ["F", "4e", 0, 0.7693, 0.25], ["F", "8f", 0.0019, 0.2019, 0.4078], ["F", "8f", 0.1317, 0.3737, 0.2564], ["F", "8f", 0.1394, 0.3306, 0.5999], ["F", "8f", 0.1599, 0.3555, 0.9222]], "relaxed_in": "r²SCAN+U (U = 2.4 eV on Ni)", "starting_structure": "a calculated one from the Alexandria database"}, "values": {"magnetic_order": "ferromagnetic", "kind_of_order_is_decided_in_this_method": false, "net_moment_μB_per_formula_unit": 3.0, "magnetisation_T": 0.17, "site_moments_μB": {"Ag1": -0.15, "Ag2": -0.17, "Ni": 1.72, "F1": 0.06}, "spin_polarisation_at_fermi_level_percent": 100, "whole_band_gap_of_the_insulating_spin_eV": 2.22}, "ground_state": {"method": "r²SCAN+U", "program": "dft", "energy_above_hull_meV_per_atom": 64}, "notes_on_the_results": {"notes": ["By their coarse meshes of k-points, the list's energies can be several meV off.", "In a separate calculation of its elastic constants at 0 K, a strain lowered the structure's energy, so it came out mechanically unstable. These values are for it undistorted.", "The magnetic order is undecided, since the lowest states are too close to rank with confidence. One of them has a net moment of 1.0 μB per formula unit, and the values are for another. The pairs that F bridges at over 140° are Ag–F–Ni at 4.22 Å (142°), all opposed.", "This is the lowest state found from 74 collinear starts. The list's distances and energies, per Ni, are from rougher runs with fewer k-points, on the structure relaxed from parallel spins. With the full k-points, and relaxed only where that promised a gain, the best other state lies 1.9 meV per Ni higher. The list leaves out further states, from −1.3 up.", "The electrons with a U may settle in several states, and this is the lowest that a search found in this cell.", "The ground state's Fermi level lies about 0.1 eV below a gap of about 1.8 eV, with 2 holes between them for every 30 atoms. It is a half-metal, with its gap in the minority spin.", "The crystal comes out as a metal with its U, which suits insulators: a U favours moments, and an order of charges or orbitals that would open a gap can be missed."]}}